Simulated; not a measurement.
{"formula": "Ba3Sb2O", "space_group": "Pbam", "property": "refractive index and optical absorption", "method": {"name": "r²SCAN+rVV10 by independent particles, moved to HSE06's gap, without excitons, local fields, phonons or spin–orbit coupling", "program": "dft", "known_error": "In our tests on 54 crystals with direct gaps over 1.2 eV, it missed the refractive index measured below the gap by 3% on average, while Abbe numbers were about a quarter too high, and absorption near the edge was often only half the measured."}, "notes": ["Local fields, which are strong in a molecule or a molecular ion, would lower the index most along its bonds, and can halve the birefringence. If p, d or f levels of Sb form a band edge, spin–orbit coupling mixes them, which can brighten a weak or forbidden transition, though not one that parity forbids, and can shrink the spread between polarisations.", "Coordinates of k are in the reciprocal axes of the conventional cell.", "The remaining notes are on the crystal's structure and ground state.", "Without spin–orbit coupling, a narrow gap in r²SCAN+rVV10 of a compound of Sb, Te, Hg or Tl can be too wide as well as too narrow."], "caution": "Some of these results are doubtful; see the notes after them.", "structure": {"cell": {"a": 12.45, "b": 12.689, "c": 5.087}, "sites": [["Ba", "4g", 0.0289, 0.1734, 0], ["Ba", "4g", 0.1812, 0.5157, 0], ["Ba", "4h", 0.2445, 0.7391, 0.5], ["Sb", "4h", 0.0121, 0.3879, 0.5], ["Sb", "4h", 0.1121, 0.9785, 0.5], ["O", "4g", 0.2299, 0.1942, 0]], "relaxed_in": "r²SCAN+rVV10", "starting_structure": "a measured one from the Crystallography Open Database"}, "values": {"refractive_index_at_long_wavelengths": 2.84, "electronic_permittivity": 8.06, "refractive_index_at_589_nm": 3.06, "refractive_index_at_589_nm_by_polarisation": {"along a": 3.31, "along b": 2.91, "along c": 2.94}, "birefringence_at_long_wavelengths": 0.318, "birefringence_at_589_nm": 0.408, "abbe_number": null, "onset_of_direct_absorption_at_1_per_μm_eV": 1.26, "onset_above_band_gap_eV": 0.31, "onset_of_direct_absorption_at_10_per_μm_eV": 1.93, "direct_absorption_at_589_nm_per_μm": 8.2, "efficiency_of_an_ideal_solar_cell_0.5_μm_thick_by_direct_absorption_percent": 24.1}, "ground_state": {"method": "r²SCAN+rVV10", "program": "dft", "energy_above_hull_meV_per_atom": 0, "magnetic_order": "none"}, "notes_on_the_results": {"notes": ["Every transition is moved up by 0.29 eV, which makes the least direct gap 1.04 eV, as in HSE06. The band gap in HSE06 is 0.95 eV, and without phonons nothing is absorbed between the two.", "The transition across r²SCAN+rVV10's least direct gap, at a point near k = (0.15, 0.46, 0), is weak: its Kane energy 2|p|²/m is 0.04 eV, as a mean over polarisations (0.00 along a, 0.00 along b and 0.13 along c). Several states lie at each end, and the Kane energy is summed over those at one end. The first transition at that point whose mean Kane energy is 1 eV or more lies 1.60 eV higher.", "Some polarisation reaches 1 per μm at 1.11 eV, and at 1.35 eV all of them do, a spread of 0.25 eV. By axis, it is first reached at 1.26 eV along a, 1.35 eV along b and 1.11 eV along c.", "Up to 8 eV, the mean ε₂, smoothed, has a peak of 9.8 at 3.9 eV.", "Light of 589 nm lies above the direct gap, so the index there is the real part of a complex one, which we haven't tested and which can change fast with the wavelength. The mean index rises by 0.3059 from 656 to 486 nm, for an Abbe number of 6.7, which doesn't count, since the crystal absorbs at or near those wavelengths.", "Sunlight (AM1.5G) offers 50.7 mA/cm² above the band gap of 0.95 eV, of which a film 500 nm thick on a mirror, with no reflection at its front, absorbs 39.6 by direct transitions. With only the radiative loss of a perfect absorber with that gap, a film's efficiency would be 24.1%.", "Spin–orbit coupling, which is left out, narrows the band gap by 0.06 eV, but hardly changes the least direct one.", "The onsets share the error of HSE06's gap. In our tests on 27 semiconductors to which it gave under 1 eV, HSE06 missed the measured gap by 0.2 eV on average."]}, "run_times": {"this_property": ["HSE06 single point with band energies (24 atoms, 8 k-points, bands at 4 k-points): 33 s on 32 vCPUs (AMD EPYC).", "r²SCAN+rVV10 single point with independent-particle optics, 2 runs (24 atoms, 40 k-points): 46 s (1 k-point for the optics, 100 empty bands) and 18 min (198 empty bands) on 16 vCPUs (AMD EPYC).", "Together these used 5.3 vCPU-hours."]}}